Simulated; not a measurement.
{"formula": "CdZnSe2", "space_group": "R3m", "property": "point defect", "of": {"defect": "Cd vacancy"}, "method": {"name": "r²SCAN+rVV10 supercell at one k-point, searched from several starting structures in PBEsol, corrected for its size, and set against HSE06's band edges", "program": "VASP 6.6.1, with our DFT code for the band edges and the permittivity, and pydefect 0.10.1 for the correction", "known_error": "This sort of defect wasn't checked systematically, but donors' levels deeper than 0.1 eV were 0.4 eV from measured ones on average, and anion vacancies' 0.6 eV, and localised holes were up to 0.8 eV too deep; formation energies were 0.5 eV off for Schottky and Frenkel pairs, nearly all in halides, and a like calculation of neutral oxygen vacancies was 0.8 eV off."}, "notes": ["Charges from +4 to −2 were calculated, in a supercell of 48 atoms whose images lie 11.0 Å apart. There, at one mean-value k-point, away from Γ, VASP relaxed 35 defect structures with PBEsol, and then, with r²SCAN+rVV10, the best at each charge that the defect held. A relaxation stops, often at its first step in the second functional, once it is predicted to gain under 4 meV more in the first or 8 meV in the second, and that gain is counted. One that runs out of steps may have up to 50 meV left. The size correction (after Kumagai and Oba) uses a static permittivity of 9.6 to 10.0 by axis.", "At a charge of 0 or above, the vacancy's holes can bond the anions around it in many ways. So further starting structures brought those anions together, or moved one towards the empty site. The most promising new structures, if any, were also relaxed in r²SCAN+rVV10, and count where it finds them clearly lower. A still lower one isn't ruled out.", "The remaining notes are on the crystal's structure and ground state.", "The gap in r²SCAN+rVV10 is typically 20 to 30% too narrow, by our tests."], "caution": "Some of these results are doubtful; see the notes after them.", "values": {"host_band_gap_eV": 1.73, "stable_charges": [2, -1, -2], "further_charges_may_be_stable": true, "transition_levels": [{"charges": "+2/-1", "above_valence_band_eV": null, "below_conduction_band_eV": null}, {"charges": "-1/-2", "above_valence_band_eV": 0.91, "below_conduction_band_eV": 0.81}], "formation_energy_with_fermi_level_at_valence_band_top_eV": {"+2": 1.71, "0": 2.01, "-1": 2.09, "-2": 3.0}, "formation_energy_with_fermi_level_in_mid_gap_eV": 1.23, "growth_for_these_energies": {"favours_the_defect": "most", "chemical_potentials_from_elements_at_0_K_eV": {"Cd": -1.45}, "in_equilibrium_with": ["the phases into which the crystal would decompose, in its place", "elemental Se", "solid CdSe from the Materials Project"]}, "opposite_growth": {"chemical_potentials_from_elements_at_0_K_eV": {"Cd": 0.0}, "in_equilibrium_with": ["the phases into which the crystal would decompose, in its place", "elemental Cd"], "adds_to_formation_energy_eV": 1.45}, "unpaired_electrons": {"+2": 0, "-1": 1, "-2": 0}}, "structure": {"cell": {"a": 4.135, "c": 20.51}, "sites": [["Cd", "3a", 0, 0, 0], ["Zn", "3a", 0, 0, 0.4974], ["Se", "3a", 0, 0, 0.1282], ["Se", "3a", 0, 0, 0.6161]], "relaxed_in": "r²SCAN+rVV10", "starting_structure": "a calculated one from the Materials Project"}, "ground_state": {"method": "r²SCAN+rVV10", "program": "our DFT code", "energy_above_hull_meV_per_atom": 27, "magnetic_order": "none"}, "notes_on_the_results": {"notes": ["Aligned by the mean electrostatic potential, HSE06's valence-band top lies 0.29 eV below r²SCAN+rVV10's, and its conduction-band bottom 0.27 eV above r²SCAN+rVV10's, whose gap is 1.17 eV with the supercell's settings. Unless it is said below, a deep level stays put while those edges move, so its depth changes by that edge's shift.", "The level (+2/−1) isn't settled, since if the localised hole comes out too deep, it comes out too near the valence band. The crossing (+2/−2) doesn't depend on that, and lies 0.32 eV above the valence-band top. At the level (−1/−2) the hole is localised on a single Se (one with 2 Cd and 1 Zn neighbours), though it is at the point of spreading. Its energy is taken from the orbital that it empties, in the distorted cell with that orbital filled, since r²SCAN would spread it out, and moves with the valence-band top from r²SCAN to HSE06. In our tests holes that spread this far over their neighbours came out 0.2 to 0.3 eV too deep in a cell of the usual size.", "At a charge of −2, its 4 nearest Se (at first 2.60 to 2.63 Å away) move by 0.2 to 0.4 Å inwards. At a charge of +2, one Se atom nearby moves 3.1 Å, into the empty site, and then has 3 Se at 2.49 to 2.75 Å. At a charge of −1 the defect has the localised hole. 50% of its orbital is on one Se. The Se's bond to Zn, of 2.39 Å, lengthens by 0.08 Å, and its 2 bonds to Cd, of 2.57 Å, lengthen by 0.06 Å. The Se moves 0.26 Å relative to those neighbours.", "At a charge of 0 it or the atoms near it can rearrange, but the best such structure that was found misses being stable by 0.04 eV where it comes nearest: one Se atom nearby moves 1.0 Å towards the site, and then has 1 Se at 2.46 Å, 1 Zn at 2.53 Å and 1 Cd at 2.69 Å, while one other Se atom moves 0.7 Å towards the site.", "These energies put the crystal 27 meV per atom above its competing phases of other formulas, which is within the functional's error, so it is taken as level with them, which narrows the chemical potentials' range or fixes them.", "The following capture's numbers are only for information, and aren't settled, since the carrier is loosely trapped, and in GaN such a one's emission came out 0.8 eV too low. At a charge of −1 the defect can capture an electron from the conduction-band bottom, which frees 0.81 eV. The atoms then move, by 4.6 amu^½ Å in mass-weighted distance, and give 0.26 eV to phonons, so the emission peaks at 0.55 eV. Of that relaxation, 0.05 eV is the correction for the cell's size, mostly for the ions' polarisation beyond it. The motion and its forces are only those within the cell. By the forces that set off that motion, the phonons' mean energy is 15 meV, and so the Huang–Rhys factor is 17. That makes the band 0.15 eV wide at half its height in the cold, and 0.28 eV at 300 K. The two states' parabolas cross 0.30 eV up, which is the classical barrier to capture without light. Any error in HSE06's gap passes into these energies.", "These numbers aren't settled, and are only for information. Counted from the valence-band top, the runs put the level (+2/−1) at 0.13 eV.", "With the Fermi level less than 0.22 eV below the conduction-band bottom its energy is below zero, so it would form until it had pushed the Fermi level back.", "At a charge of +2 it has in effect become Se on Cd's site beside a vacancy of Se. No barrier to that change was calculated, so a plain vacancy may persist, with other levels. Only the nearest neighbours are listed, so longer bonds may be left out.", "The remaining notes are on the crystal's structure and ground state.", "Another structure of this formula, one built by analogy in space group I-42d, lies 23 meV per atom below the crystal."]}, "run_times": {"this_property": ["Our DFT code, r²SCAN single point, 2 runs (4 atoms): 5 s (108 k-points) and 7 s (392 k-points) on 4 vCPUs (AMD EPYC).", "Our DFT code, r²SCAN single point with band energies, 2 runs (4 atoms, 108 k-points): 4 s (bands at 3 k-points) and 7 s (bands at 68 k-points) on 4 vCPUs (AMD EPYC).", "Our DFT code, HSE06 single point (4 atoms, 196 k-points): 29 s on 16 vCPUs (Intel Xeon).", "Our DFT code, r²SCAN single point with band energies (4 atoms, 196 k-points, bands at 4 k-points): 8 s on 4 vCPUs (Intel Xeon).", "Our DFT code, r²SCAN DFPT Γ-point phonons, permittivity and Born charges with their ground state (4 atoms, 256 k-points, 864-point k-mesh for the density and further k-points of its own for the field's response): 17 s on 16 vCPUs (AMD EPYC).", "pydefect, finite-size charge corrections, 41 runs: 1 to 5 s each on 4 vCPUs, summing to 93 s.", "Its runs, timed or not, include those on the perfect crystal, and any on an element, but not those behind its hull of competing phases."]}}